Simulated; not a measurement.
{"formula": "Li2PtF6", "space_group": "P4_2/mnm", "property": "relaxed structure and formation energy", "method": {"name": "r²SCAN", "program": "our DFT code", "known_error": "On oxides and halides in our tests, it missed measured formation enthalpies by 0.07 eV per atom and volumes by 1% on average. Its competing phases and elements may have used any of our builds. Put on one zero, their energies agreed within 0.13 meV per atom in nine of ten, but about one magnetic run in fifty ended in another state."}, "notes": ["A learned potential took the relaxation's first steps, and DFT finished it. No distortion of lower symmetry was looked for, except any that an order of spins or orbitals brings, so the crystal may be unstable against one.", "The values with spin–orbit coupling rest on a further run, with no atom moved. All the others leave it out. In our tests on six compounds, our DFT code and VASP differed by 0.01 eV per atom on average in the coupling's effect on the formation energy.", "The hull is built from a list of measured and predicted phases of these elements, in the same method. Most of those were relaxed by a learned potential and then loosely by DFT, which in a few left the potential's cell as it was.", "In our tests the cohesive energies of 22 transition metals missed by 0.4 eV per atom on average, and a compound carries its elements' errors in proportion.", "A label such as F1 counts that element's sites, in the structure's order.", "The formation energy is relative to bcc Li, fcc Pt and F₂ molecules.", "In our tests on compounds of Rh, Ir, Pd, Pt or Au with oxygen or a halogen, the gap in r²SCAN was typically 30 to 50% narrower than HSE06's, which may itself be too wide.", "With spin–orbit coupling a gap in r²SCAN is usually too narrow, so it needn't be nearer the real one than the gap without."], "structure": {"cell": {"a": 4.625, "c": 9.115}, "sites": [["Li", "4e", 0, 0, 0.3366], ["Pt", "2a", 0, 0, 0], ["F", "4f", 0.2973, 0.2973, 0], ["F", "8j", 0.3063, 0.3063, 0.3379]], "relaxed_in": "r²SCAN", "before_relaxation": {"source": "a measured one from the Crystallography Open Database", "space_group": "P4_2/mnm", "cell": {"a": 4.643, "c": 9.123}, "sites": [["Li", "4e", 0, 0, 0.338], ["Pt", "2a", 0, 0, 0], ["F", "4f", 0.2958, 0.2958, 0], ["F", "8j", 0.3061, 0.3061, 0.3401]]}}, "values": {"formation_energy_eV_per_atom": -2.35, "energy_above_hull_meV_per_atom": 0, "cohesive_energy_eV_per_atom": 3.92, "band_gap_eV": 3.09, "gap_is_direct": false, "least_direct_gap_eV": 3.12, "density_g_per_cm3": 5.5, "volume_Å3_per_atom": 10.83, "magnetic_order": "none", "formation_energy_with_spin_orbit_eV_per_atom": -2.366, "band_gap_with_spin_orbit_eV": 2.93, "least_direct_gap_with_spin_orbit_eV": 2.96, "dimensions_of_bonding": 3, "is_polar": false, "nearest_neighbours_Å": {"Pt–F": 1.94, "Li–F": 1.99}, "neighbours": {"Li": "6 F (2 at 1.99, 2 at 2.00 and 2 at 2.03 Å) [LiF₆ octahedron, angles 77 to 100°]", "Pt": "6 F (2 at 1.94 and 4 at 1.95 Å) [PtF₆ octahedron, angles 81 to 99°]", "F1": "1 Pt at 1.94 Å and 2 Li at 1.99 Å", "F2": "1 Pt at 1.95 Å and 2 Li at 2.00 and 2.03 Å"}, "shortest_distances_of_other_pairs_Å": {"Li–Li": 2.98, "Li–Pt": 3.07}, "lowest_mixture_of_other_formulas": [{"formula": "LiPtF5", "space_group": "C2/c", "share_of_atoms": 0.778, "formation_energy_eV_per_atom": -1.981, "structure_is_from": "Alexandria"}, {"formula": "LiF", "space_group": "Fm-3m", "share_of_atoms": 0.222, "formation_energy_eV_per_atom": -3.171, "structure_is_from": "the Materials Project"}], "energy_above_that_mixture_meV_per_atom": -105}, "measured": ["Measured at 150 K: a = 4.643 Å and c = 9.123 Å (Kraus, Acta Crystallographica E, 2014; COD 2239770). The relaxed volume is 0.9% smaller. In the measured cell, the relaxed fractional coordinates put every atom within 0.02 Å of its measured place.", "Measured on Li2PtF6 (Na2SnF6 type, P21/c): density 5.41 g/cm³ (X-ray).", "Measured: volume 10.93 Å³/atom (150 K, diffraction)."], "notes_on_the_results": {"notes": ["Through its 6 F, Li shares edges with 1 Li and 1 Pt, and corners with 4 Li (Li–F–Li 128°) and 4 Pt. Through its 6 F, Pt shares edges with 2 Li, and corners with 8 Li.", "Another structure of this formula, one built by analogy with a form of Na₂PtF₆, in space group P321, lies 10 meV per atom above the crystal.", "The relaxed crystal is itself among the listed phases, one from the Materials Project, and the Materials Project or the COD lists a sample in its space group.", "No moments survive from a start with parallel spins.", "The band gap is indirect, from Z to M. The least direct gap lies at M."]}, "run_times": {"relaxation_and_ground_state": ["Our DFT code, r²SCAN single point, 3 runs (18 atoms): from 5 s (36 k-points) to 22 s (75 k-points, spin-polarised) on 4 vCPUs, summing to 35 s.", "Our DFT code, r²SCAN relaxation (18 atoms, 75 k-points, 6 steps): 12 s on 4 vCPUs (AMD EPYC).", "Our DFT code, r²SCAN single point with band energies (18 atoms, 75 k-points, bands at 59 k-points): 8 s on 16 vCPUs (AMD EPYC).", "Our DFT code, r²SCAN single point with band energies, 5 runs (18 atoms, 75 k-points): from 8 s (bands at 6 k-points) to 11 s (bands at 10 k-points) on 4 vCPUs (AMD EPYC), summing to 47 s.", "Our DFT code, r²SCAN+SOC single point with band energies, 2 runs (18 atoms, 36 k-points): 8 s (bands at 10 k-points) and 13 s (with a search for the band edges over many further k-points) on 16 vCPUs (AMD EPYC).", "Together these used 14 vCPU-minutes."]}}